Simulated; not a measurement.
{"formula": "K2Zn(H2P2O7)2·2H2O", "space_group": "P-1", "property": "point defect", "of": {"defect": "Cl on O's site", "site": ["O", "2i", 0.0487, 0.2084, 0.7657]}, "method": {"name": "HSE06 supercell at one k-point, with the atoms held where r²SCAN left them after a search in PBEsol, and corrected for its size", "program": "VASP 6.6.1, with our DFT code for the band gap and the permittivities, and pydefect 0.10.1 for the correction"}, "notes": ["Only the nearest neighbours are listed, so longer bonds may be left out.", "The remaining notes are on the crystal's structure and ground state.", "The gap in r²SCAN is typically 20 to 30% too narrow, by our tests."], "caution": "Some of these results are doubtful; see the notes after them.", "values": {"host_band_gap_eV": 7.13, "stable_charges": [1, -1], "transition_levels": [{"charges": "+1/-1", "above_valence_band_eV": 4.32, "below_conduction_band_eV": 2.82}]}, "structure": {"cell": {"a": 6.835, "b": 7.364, "c": 7.549, "alpha": 80.39, "beta": 72.46, "gamma": 82.96}, "sites": [["K", "2i", 0.3898, 0.7611, 0.2008], ["Zn", "1a", 0, 0, 0], ["H", "2i", 0.113, 0.3133, 0.7837], ["H", "2i", 0.1278, 0.1747, 0.642], ["H", "2i", 0.2508, 0.4529, 0.0315], ["H", "2i", 0.4477, 0.2259, 0.4266], ["P", "2i", 0.179, 0.2232, 0.2539], ["P", "2i", 0.2502, 0.6873, 0.7409], ["O", "2i", 0.0487, 0.2084, 0.7657], ["O", "2i", 0.0626, 0.7345, 0.6484], ["O", "2i", 0.2079, 0.1046, 0.1027], ["O", "2i", 0.2432, 0.8242, 0.8697], ["O", "2i", 0.2417, 0.488, 0.8317], ["O", "2i", 0.2661, 0.1433, 0.413], ["O", "2i", 0.2671, 0.4153, 0.1639], ["O", "2i", 0.4343, 0.7099, 0.5591]], "relaxed_in": "r²SCAN", "starting_structure": "a measured one from the Crystallography Open Database"}, "ground_state": {"method": "r²SCAN", "program": "our DFT code", "energy_above_hull_meV_per_atom": 0, "magnetic_order": "none"}, "notes_on_the_results": {"notes": ["Charges from +1 to −1 were calculated, in a supercell of 93 atoms whose images lie 9.6 Å apart. There, at one mean-value k-point, away from Γ, VASP relaxed 13 defect structures with PBEsol, and then, with r²SCAN, the best at each charge that the defect held. A relaxation stops, often at its first step in the second functional, once it is predicted to gain under 4 meV more in the first or 8 meV in the second, and that gain is counted. One that runs out of steps may have up to 50 meV left. The size correction (after Kumagai and Oba) uses a static permittivity of 5.1 to 6.6 by axis. Of three sites it is on the one that is lowest at a charge of +1, by 0.81 and 0.91 eV in PBEsol. Its other charges were started only there, and on another site its levels may differ. Of the eight sites that O has, only three were calculated.", "VASP then ran HSE06 on three of the defect's structures and on the perfect cell, with the atoms held. Those are the states that were stable in r²SCAN or might become so, and the hybrid hasn't tested any other charge. The valence-band top is the perfect cell's highest level, moved by r²SCAN's step from its k-point to the true top, and the gap of 7.1 eV is HSE06's by our DFT code.", "As the Fermi level rises through the gap, the defect's charge goes from +1 to −1. (+1/−1) lies 4.32 eV above the valence-band top and 2.82 eV below the conduction-band bottom. It takes more than one electron at once (negative U), and there the charge 0 lies 2.26 eV higher.", "Counting from the valence-band top, the study from r²SCAN's energies, in the same gap, has (+1/−1) at 4.14 eV.", "At a charge of +1, it has 2 H at 1.80 to 1.85 Å and 1 Zn at 2.50 Å, where O had 2 H at 0.98 Å and 1 Zn at 2.11 Å, and lies 0.3 Å off the site, and 2 H atoms have moved 0.9 Å away from the defect's site. At a charge of −1, it has 1 Zn at 2.23 Å, 3 H at 2.66 to 3.00 Å and 1 K at 3.11 Å, where O had 3 H at 0.98 to 3.13 Å, 1 Zn at 2.11 Å and 1 K at 2.91 Å, and 2 H atoms have moved 2.4 to 2.7 Å away from the defect's site.", "HSE06 often makes so wide a gap too narrow, by a few tenths of an eV or, in the widest, by over 2 eV, so levels may lie further from one edge or both than is given, and one just inside the true gap may be missed."], "on_the_method": {"known_error": "Twenty donors' levels were 0.13 eV from measured ones on average, but the eight deeper than 0.1 eV were 0.3 off and the worst 1.2."}}, "run_times": {"this_property": ["Our DFT code, r²SCAN single point (31 atoms, 36 k-points): 9 s on 16 vCPUs (AMD EPYC).", "Our DFT code, HSE06 single point with band energies (31 atoms, 3×3×3 k-mesh, bands at 1 k-point): 2.9 min on 16 vCPUs (AMD EPYC).", "Our DFT code, r²SCAN single point with band energies (31 atoms, 60 k-points, bands at 4 k-points): 11 s on 16 vCPUs (AMD EPYC).", "Our DFT code, r²SCAN DFPT Γ-point phonons, permittivity and Born charges with their ground state (31 atoms, 36 k-points, further k-points of its own for the field's response): 97 s on 16 vCPUs (AMD EPYC).", "pydefect, finite-size charge corrections, 17 runs: 2 to 3 s each on 4 vCPUs, summing to 42 s.", "Its runs, timed or not, include those on the perfect crystal, and the semilocal search for the defect's structures."]}}